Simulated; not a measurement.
{"formula": "ZrNbC2", "space_group": "P4/mmm", "property": "relaxed structure and formation energy", "method": {"name": "r²SCAN", "program": "dft", "known_error": "On alloys and other crystals with few anions or none in our tests, it missed measured formation enthalpies by 0.05 eV per atom and volumes by 1.5% on average. Its competing phases and elements may have used any of our builds. Put on one zero, their energies agreed within 0.13 meV per atom in nine of ten, but about one magnetic run in fifty ended in another state."}, "notes": ["A learned potential took the relaxation's first steps, and DFT finished it. No distortion of lower symmetry was looked for, except any that an order of spins or orbitals brings, so the crystal may be unstable against one.", "The hull is built from a list of measured and predicted phases of these elements, in the same method. Most of those were relaxed by a learned potential and then loosely by DFT, which in a few left the potential's cell as it was.", "In our tests the cohesive energies of 22 transition metals missed by 0.4 eV per atom on average, and a compound carries its elements' errors in proportion.", "The states at the Fermi level are averaged over about 0.1 eV.", "A label such as C1 counts that element's sites, in the structure's order.", "The formation energy is relative to ω-Zr (lower in r²SCAN than its usual form), bcc Nb and graphite."], "structure": {"cell": {"a": 3.25, "c": 4.576}, "sites": [["Zr", "1a", 0, 0, 0], ["Nb", "1d", 0.5, 0.5, 0.5], ["C", "1b", 0, 0, 0.5], ["C", "1c", 0.5, 0.5, 0]], "relaxed_in": "r²SCAN", "before_relaxation": {"source": "a calculated one from the Open Quantum Materials Database", "space_group": "P4/mmm", "cell": {"a": 3.258, "c": 4.593}, "sites": [["Zr", "1a", 0, 0, 0], ["Nb", "1d", 0.5, 0.5, 0.5], ["C", "1b", 0, 0, 0.5], ["C", "1c", 0.5, 0.5, 0]]}}, "values": {"formation_energy_eV_per_atom": -0.812, "energy_above_hull_meV_per_atom": 33, "cohesive_energy_eV_per_atom": 7.65, "band_gap_eV": 0.0, "states_at_fermi_level_per_eV_per_atom": 0.3, "unenhanced_sommerfeld_coefficient_mJ_per_K2_per_mol_of_atoms": 0.7, "density_g_per_cm3": 7.15, "volume_Å3_per_atom": 12.08, "magnetic_order": "none", "dimensions_of_bonding": 3, "is_polar": false, "nearest_neighbours_Å": {"Nb–C": 2.29, "Zr–C": 2.29}, "neighbours": {"Zr": "6 C (2 at 2.29 and 4 at 2.30 Å), 8 Nb at 3.24 Å and 4 Zr at 3.25 Å [ZrC₆ octahedron]", "Nb": "6 C (2 at 2.29 and 4 at 2.30 Å), 8 Zr at 3.24 Å and 4 Nb at 3.25 Å [NbC₆ octahedron]", "C1": "2 Zr at 2.29 Å and 4 Nb at 2.30 Å", "C2": "2 Nb at 2.29 Å and 4 Zr at 2.30 Å"}, "lowest_mixture_of_other_formulas": [{"formula": "Zr3Nb6C8", "space_group": "P-31m", "share_of_atoms": 0.63, "formation_energy_eV_per_atom": -0.828, "structure_is_from": "our own calculations"}, {"formula": "Zr5NbC6", "space_group": "C2/m", "share_of_atoms": 0.333, "formation_energy_eV_per_atom": -0.957, "structure_is_from": "Alexandria"}, {"formula": "C", "share_of_atoms": 0.037}], "energy_above_that_mixture_meV_per_atom": 28}, "notes_on_the_results": {"notes": ["Through its 6 C, Zr shares edges with 4 Zr and 8 Nb, and corners with 6 Zr (Zr–C–Zr 180°). Through its 6 C, Nb shares edges with 8 Zr and 4 Nb, and corners with 6 Nb (Nb–C–Nb 180°).", "The crystal lies 33 meV per atom above another structure of this formula, one from the Materials Project in space group R-3m. That structure has a formation energy of −0.845 eV per atom and 12.1 Å³ per atom, and is listed with 4 atoms in its primitive cell. On its own mesh of k-points, that structure's gap is zero in r²SCAN.", "No lower state came from starting with parallel spins."]}, "run_times": {"relaxation_and_ground_state": ["The learned potential PET-MAD, first guess at the structure, which DFT may not use (4 atoms): 13 s on 4 vCPUs (Intel Xeon).", "r²SCAN single point, 4 runs (4 atoms): from 5 s (245 k-points, spin-polarised) to 8 s (640 k-points, spin-polarised, light settings) on 4 vCPUs (AMD EPYC), summing to 26 s.", "r²SCAN relaxation (4 atoms, 768 k-points, 4 steps): 7 s on 4 vCPUs (AMD EPYC).", "r²SCAN relaxation (4 atoms, 4,000 k-points, 5 steps): 8 s on 16 vCPUs (AMD EPYC).", "r²SCAN single point with band energies (4 atoms, 864 k-points, bands at 356 k-points): 10 s on 4 vCPUs (AMD EPYC).", "Together these used 5.9 vCPU-minutes."]}}